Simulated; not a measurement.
{"formula": "AcFeSbO6", "space_group": "P-31c", "property": "electric field gradients and quadrupole couplings", "method": {"name": "r²SCAN+U (U = 2.5 eV on Fe)", "program": "dft", "known_error": "In our tests on 74 crystals, none a known magnet or with a U, 83 quadrupole couplings lay typically 10% from the measured ones, but small ones can be far off, and in four salts with nearly degenerate d orbitals Fe's Mössbauer splittings were mostly 1.6 to 3 times too large."}, "notes": ["The gradients are for atoms at rest. Vzz is the tensor's principal value of largest size. A coupling is the size of eQVzz/h, for the isotope's tabulated quadrupole moment Q (Stone, IAEA, INDC(NDS)-0833, 2021).", "Spin–orbit coupling is left out, which can move the gradients at and beside Sb. In our tests it moved some heavy elements' by next to nothing, and Bi's in Bi₂Se₃ by over half.", "We haven't compared a gradient at Ac with measurement, so the known error doesn't cover it.", "The remaining notes are on the crystal's structure and ground state.", "In our tests on oxides, the gap in r²SCAN with a U missed measured ones by 0.5 eV on average, and was about as often too wide as too narrow.", "r²SCAN+U can choose the wrong magnetic order, or give one to a crystal that really has none."], "caution": "Some of these results are doubtful; see the notes after them.", "structure": {"cell": {"a": 5.207, "c": 10.797}, "sites": [["Fe", "2c", "1/3", "2/3", 0.25], ["Ac", "2b", 0, 0, 0], ["Sb", "2d", "2/3", "1/3", 0.25], ["O", "12i", 0.0044, 0.3826, 0.1474]], "relaxed_in": "r²SCAN+U (U = 2.5 eV on Fe)", "starting_structure": "a calculated one from the Alexandria database"}, "values": {"sites": {"Fe": {"Vzz_1e21_V_per_m2": -1.36, "asymmetry": 0.48}, "Ac": {"Vzz_1e21_V_per_m2": -26.2, "asymmetry": 0.28}, "Sb": {"Vzz_1e21_V_per_m2": 6.69, "asymmetry": 0.6, "Vzz_axis": "at 86° to its shortest bond (to O)", "isotope": "121Sb", "quadrupole_coupling_size_MHz": 87.8, "highest_NQR_line_MHz": 24.8}, "O": {"Vzz_1e21_V_per_m2": -7.73, "asymmetry": 0.84, "isotope": "17O", "quadrupole_coupling_size_MHz": 4.79, "highest_NQR_line_MHz": 1.3}}}, "ground_state": {"method": "r²SCAN+U", "program": "dft", "energy_above_hull_meV_per_atom": 37, "magnetic_order": "ferromagnetic"}, "notes_on_the_results": {"notes": ["By Löwdin's projections, Sb's p orbital along the axis of Vzz holds 0.58 electrons, and the two across it 0.59 each on average. These counts move charge from anions to cations, so they compare only between sites with like neighbours, and to about 0.03 electron. In our tests an imbalance of under 0.2 electron followed the gradient poorly.", "The gradients are those of the magnetic state, whose order, uneven filling of the orbitals or slight distortion can give a site a gradient or an asymmetry that the structure's symmetry forbids. Where it makes a site's atoms differ, the largest is given. Vzz runs from −7.73 to +6.92 at O. An NQR line leaves out the hyperfine field of that order, which would split it.", "Where the asymmetry is near 1, Vzz's sign and axis say little.", "The remaining notes are on the crystal's structure and ground state.", "A distortion to a lower symmetry strains the crystal by up to 2.7% and shifts atoms by up to 0.10 Å, which is averaged out in the structure that is given.", "The electrons with a U may settle in several states, and this is the lowest that a search found in this cell."]}, "run_times": {"this_property": ["r²SCAN+U single point with electric field gradients (18 atoms, 147 k-points, spin-polarised): 32 s on 16 vCPUs (Intel Xeon).", "r²SCAN+U single point (18 atoms, 147 k-points, spin-polarised): 20 s on 16 vCPUs (AMD EPYC).", "Together these used 14 vCPU-minutes."]}}